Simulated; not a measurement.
{"formula": "Co2(TeO3)Cl2", "space_group": "P2_1/m", "property": "infrared spectrum", "method": {"name": "r²SCAN+U+rVV10 (U = 2.3 eV on Co), from the harmonic vibrations at Γ and the Born charges, with those charges from Berry phases, and with the electronic permittivity in HSE06", "program": "dft", "known_error": "In our tests of r²SCAN on 200 measured infrared and Raman lines of 41 crystals, half of the frequencies were within 1.6% and nine in ten within 7%, soft ones worst, but no intensity was compared with a measurement; none of those tests was on a magnet."}, "notes": ["In our tests HSE06's electronic permittivity was 5% below the measured one in MnO, and 7 to 25% below PBEsol+U's in four oxides.", "By symmetry, the optical modes are 13Ag + 8Bg, seen in Raman spectra alone; and 10Au + 14Bu, seen in infrared spectra alone.", "Only a few kinds of bond are examined in naming a mode's motion, so it may also stretch others.", "The magnetic order has less symmetry than the atoms, and the modes are averaged over its domains, so any splitting that it causes is left out.", "The lines are at their harmonic, transverse frequencies. Stability away from Γ wasn't calculated. Intensities are areas, averaged over directions and for a mole of the formula as it's written. A relative one has the largest as 100, and is null where symmetry forbids the line. Brackets give the direction of the field that is absorbed. Only the main shares of the kinetic energy are given.", "The values leave out spin–orbit coupling.", "The remaining notes are on the crystal's structure and ground state.", "In our tests on oxides, the gap in r²SCAN with a U missed measured ones by 0.5 eV on average, and was about as often too wide as too narrow.", "r²SCAN+U+rVV10 can choose the wrong magnetic order, or give one to a crystal that really has none."], "caution": "Some of these results are doubtful; see the notes after them.", "structure": {"cell": {"a": 5.077, "b": 6.697, "c": 8.075, "beta": 106.44}, "sites": [["Co", "2a", 0, 0, 0], ["Co", "2e", 0.2557, 0.25, 0.7932], ["Te", "2e", 0.6023, 0.25, 0.2555], ["Cl", "2e", 0.1594, 0.25, 0.4924], ["Cl", "2e", 0.7441, 0.25, 0.7868], ["O", "2e", 0.2575, 0.25, 0.0705], ["O", "4f", 0.2442, 0.5408, 0.8409]], "relaxed_in": "r²SCAN+U+rVV10 (U = 2.3 eV on Co)", "starting_structure": "a calculated one from the Materials Project"}, "values": {"infrared_active_lines": 24, "strongest_line_cm-1": 696, "its_intensity_km_per_mol": 825, "total_intensity_km_per_mol": 3842, "highest_polar_longitudinal_frequency_cm-1": 790, "lines": [{"frequency_cm-1": 53, "symmetry": "Au (∥ b)", "relative_intensity": 3, "raman_active": false, "kinetic_energy": "Cl 86%"}, {"frequency_cm-1": 84, "symmetry": "Ag", "relative_intensity": null, "raman_active": true, "kinetic_energy": "Co 59%, Te 24%"}, {"frequency_cm-1": 95, "symmetry": "Bg", "relative_intensity": null, "raman_active": true, "kinetic_energy": "Cl 80%"}, {"frequency_cm-1": 95, "symmetry": "Bg", "relative_intensity": null, "raman_active": true, "kinetic_energy": "Te 47%, Co 26%, Cl 17%"}, {"frequency_cm-1": 104, "symmetry": "Bu (⊥ b)", "relative_intensity": 0, "raman_active": false, "kinetic_energy": "Co 80%"}, {"frequency_cm-1": 110, "symmetry": "Au (∥ b)", "relative_intensity": 0, "raman_active": false, "kinetic_energy": "Co 52%, Cl 29%"}, {"frequency_cm-1": 112, "symmetry": "Ag", "relative_intensity": null, "raman_active": true, "kinetic_energy": "Co 31%, Te 30%, Cl 24%"}, {"frequency_cm-1": 125, "symmetry": "Ag", "relative_intensity": null, "raman_active": true, "kinetic_energy": "Cl 72%, Co 18%"}, {"frequency_cm-1": 137, "symmetry": "Bu (⊥ b)", "relative_intensity": 0, "raman_active": false, "kinetic_energy": "Cl 36%, Co 35%, Te 25%"}, {"frequency_cm-1": 140, "symmetry": "Au (∥ b)", "relative_intensity": 0, "raman_active": false, "kinetic_energy": "Co 80%"}, {"frequency_cm-1": 145, "symmetry": "Bu (⊥ b)", "relative_intensity": 22, "raman_active": false, "kinetic_energy": "Cl 76%"}, {"frequency_cm-1": 155, "symmetry": "Ag", "relative_intensity": null, "raman_active": true, "kinetic_energy": "Te 77%"}, {"frequency_cm-1": 156, "symmetry": "Au (∥ b)", "relative_intensity": 0, "raman_active": false, "kinetic_energy": "Co 67%"}, {"frequency_cm-1": 157, "symmetry": "Bg", "relative_intensity": null, "raman_active": true, "kinetic_energy": "Cl 93%"}, {"frequency_cm-1": 168, "symmetry": "Ag", "relative_intensity": null, "raman_active": true, "kinetic_energy": "Cl 69%, Te 26%"}, {"frequency_cm-1": 171, "symmetry": "Ag", "relative_intensity": null, "raman_active": true, "kinetic_energy": "Co 41%, Cl 36%, O 23%"}, {"frequency_cm-1": 171, "symmetry": "Bu (⊥ b)", "relative_intensity": 4, "raman_active": false, "kinetic_energy": "Co 55%, Cl 30%"}, {"frequency_cm-1": 193, "symmetry": "Bu (⊥ b)", "relative_intensity": 45, "raman_active": false, "kinetic_energy": "Cl 40%, O 32%, Co 17%"}, {"frequency_cm-1": 208, "symmetry": "Au (∥ b)", "relative_intensity": 7, "raman_active": false, "kinetic_energy": "Co 51%, Cl 40%"}, {"frequency_cm-1": 211, "symmetry": "Bu (⊥ b)", "relative_intensity": 12, "raman_active": false, "kinetic_energy": "Co 50%, Cl 33%"}, {"frequency_cm-1": 219, "symmetry": "Bg", "relative_intensity": null, "raman_active": true, "kinetic_energy": "Co 43%, O 30%, Te 23%"}, {"frequency_cm-1": 224, "symmetry": "Ag", "relative_intensity": null, "raman_active": true, "kinetic_energy": "O 61%, Cl 29%"}, {"frequency_cm-1": 236, "symmetry": "Ag", "relative_intensity": null, "raman_active": true, "kinetic_energy": "Cl 86%"}, {"frequency_cm-1": 241, "symmetry": "Au (∥ b)", "relative_intensity": 0, "raman_active": false, "kinetic_energy": "O 96%"}, {"frequency_cm-1": 244, "symmetry": "Bu (⊥ b)", "relative_intensity": 10, "raman_active": false, "kinetic_energy": "Co 70%, Te 20%"}, {"frequency_cm-1": 248, "symmetry": "Bg", "relative_intensity": null, "raman_active": true, "kinetic_energy": "O 84%"}, {"frequency_cm-1": 254, "symmetry": "Bu (⊥ b)", "relative_intensity": 7, "raman_active": false, "kinetic_energy": "Co 49%, Cl 42%"}, {"frequency_cm-1": 266, "symmetry": "Bu (⊥ b)", "relative_intensity": 5, "raman_active": false, "kinetic_energy": "Cl 45%, O 38%, Co 16%"}, {"frequency_cm-1": 271, "symmetry": "Ag", "relative_intensity": null, "raman_active": true, "kinetic_energy": "Cl 62%, Co 27%"}, {"frequency_cm-1": 276, "symmetry": "Au (∥ b)", "relative_intensity": 5, "raman_active": false, "kinetic_energy": "Co 82%"}, {"frequency_cm-1": 290, "symmetry": "Bu (⊥ b)", "relative_intensity": 10, "raman_active": false, "kinetic_energy": "Co 44%, Cl 33%"}, {"frequency_cm-1": 346, "symmetry": "Bu (⊥ b)", "relative_intensity": 8, "raman_active": false, "kinetic_energy": "O 79%"}, {"frequency_cm-1": 370, "symmetry": "Ag", "relative_intensity": null, "raman_active": true, "kinetic_energy": "O 89%"}, {"frequency_cm-1": 387, "symmetry": "Bg", "relative_intensity": null, "raman_active": true, "kinetic_energy": "O 84%", "motion": "stretches Co–O"}, {"frequency_cm-1": 410, "symmetry": "Au (∥ b)", "relative_intensity": 19, "raman_active": false, "kinetic_energy": "O 76%, Co 23%", "motion": "stretches Co–O"}, {"frequency_cm-1": 425, "symmetry": "Au (∥ b)", "relative_intensity": 41, "raman_active": false, "kinetic_energy": "O 88%", "motion": "stretches Co–O"}, {"frequency_cm-1": 440, "symmetry": "Bg", "relative_intensity": null, "raman_active": true, "kinetic_energy": "O 89%", "motion": "stretches Co–O"}, {"frequency_cm-1": 473, "symmetry": "Ag", "relative_intensity": null, "raman_active": true, "kinetic_energy": "O 94%", "motion": "stretches Co–O"}, {"frequency_cm-1": 485, "symmetry": "Bu (⊥ b)", "relative_intensity": 40, "raman_active": false, "kinetic_energy": "O 92%", "motion": "stretches Co–O"}, {"frequency_cm-1": 553, "symmetry": "Ag", "relative_intensity": null, "raman_active": true, "kinetic_energy": "O 93%", "motion": "stretches Te–O and Co–O"}, {"frequency_cm-1": 591, "symmetry": "Bu (⊥ b)", "relative_intensity": 92, "raman_active": false, "kinetic_energy": "O 94%", "motion": "stretches Te–O and Co–O"}, {"frequency_cm-1": 696, "symmetry": "Au (∥ b)", "relative_intensity": 100, "raman_active": false, "kinetic_energy": "O 92%", "motion": "stretches Te–O and Co–O"}, {"frequency_cm-1": 703, "symmetry": "Bg", "relative_intensity": null, "raman_active": true, "kinetic_energy": "O 91%", "motion": "stretches Te–O and Co–O"}, {"frequency_cm-1": 765, "symmetry": "Ag", "relative_intensity": null, "raman_active": true, "kinetic_energy": "O 94%", "motion": "stretches Te–O and Co–O"}, {"frequency_cm-1": 769, "symmetry": "Bu (⊥ b)", "relative_intensity": 34, "raman_active": false, "kinetic_energy": "O 94%", "motion": "stretches Te–O and Co–O"}]}, "ground_state": {"method": "r²SCAN+U+rVV10", "program": "dft", "energy_above_hull_meV_per_atom": 0, "magnetic_order": "antiferromagnetic"}, "notes_on_the_results": {"notes": ["The second strongest line, at 591 cm⁻¹, is 92% as strong as the strongest, so a small error could make them change places.", "The Born charges, as means over directions and each element's atoms, are 2.35 for Co, 3.81 for Te, −1.29 for Cl and −1.97 for O. A line's dipole needn't follow from the mean Born charges, since their principal values run from 1.83 to 2.81 for Co, from 2.66 to 5.22 for Te, from −2.22 to −0.71 for Cl and from −3.45 to −1.14 for O."]}, "run_times": {"this_property": ["r²SCAN+U+rVV10 finite-difference Γ-point phonons with their ground state (32 atoms, 24 k-points, spin-polarised): 54 min on 16 vCPUs (AMD EPYC).", "r²SCAN+U+rVV10 single point with Berry-phase polarisation, 49 runs (32 atoms, 36 k-points, spin-polarised): 30 s to 2.9 min each on 16 vCPUs, summing to 62 min.", "HSE06 single point (32 atoms, 8 k-points, spin-polarised): 14 min on 16 vCPUs (Intel Xeon).", "HSE06 DFPT permittivity and Born charges with their ground state (32 atoms, 8 k-points, further k-points of its own for the field's response, spin-polarised): 33 min on 32 vCPUs (Intel Xeon).", "Together these used 52 vCPU-hours."]}}